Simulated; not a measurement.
{"formula": "CrICl2", "space_group": "C2/m", "property": "magnetic ground state among collinear orders", "method": {"name": "r²SCAN+U+rVV10 (U = 1 eV on Cr)", "program": "dft", "known_error": "On oxides and halides with a U in our tests, it told rightly whether a magnet has a net moment or is an antiferromagnet in 158 of 184, missed measured ordered moments by 0.3 μB on average, and gave an order to 10 of 11 that really have none. Its competing phases and elements may have used any of our builds. Put on one zero, their energies agreed within 0.13 meV per atom in nine of ten, but about one magnetic run in fifty ended in another state."}, "notes": ["The moments are spins alone, and a site's is that within a sphere whose radius is about 0.4 of its atom's shortest bond.", "The values with spin–orbit coupling rest on a further run, with no atom moved and the spins started along c. All the others leave it out.", "In our tests on five chlorides and bromides, the gap in r²SCAN with a U was up to 1.5 eV too narrow."], "caution": "Some of these results are doubtful; see the notes after them.", "values": {"magnetic_order": "antiferromagnetic", "kind_of_order_is_decided_in_this_method": true, "net_moment_μB_per_formula_unit": 0.0, "site_moments_μB": {"Cr": [2.83, -2.83], "I": [0.09, -0.09]}, "with_spin_orbit": {"sizes_of_spin_moments_μB": {"Cr": 2.83}}, "without_it_on_the_same_k_points": {"sizes_of_spin_moments_μB": {"Cr": 2.83}}, "list_of_orders": [{"order": "the ground state's order (spins opposed in none of the Cr–Cr pairs at 3.50 Å, all at 6.24 Å and none at 7.47 Å)", "energy_meV_per_magnetic_atom": -0.6}, {"order": "spins opposed in none of the Cr–Cr pairs at 3.50 Å, half at 6.24 Å and none at 7.47 Å", "energy_meV_per_magnetic_atom": -0.3}, {"order": "parallel spins", "energy_meV_per_magnetic_atom": 0}, {"order": "spins opposed in half of the Cr–Cr pairs at 3.50 Å, none at 6.24 Å and all at 7.47 Å", "energy_meV_per_magnetic_atom": 4.6}, {"order": "spins opposed in all of the Cr–Cr pairs at 3.50 Å, all at 6.24 Å and none at 7.47 Å", "energy_meV_per_magnetic_atom": 9.2}]}, "structure": {"cell": {"a": 6.065, "b": 11.449, "c": 6.239, "beta": 102.55}, "sites": [["Cr", "4g", 0, 0.174, 0], ["I", "4i", 0.22, 0, 0.2552], ["Cl", "8j", 0.2311, 0.3154, 0.2209]], "relaxed_in": "r²SCAN+U+rVV10 (U = 1 eV on Cr)", "starting_structure": "a calculated one, made by putting other elements into a structure from the Materials Project or the Crystallography Open Database and relaxing it with the learned potential PET-OMat"}, "ground_state": {"method": "r²SCAN+U+rVV10", "program": "dft", "energy_above_hull_meV_per_atom": 9}, "notes_on_the_results": {"notes": ["By their coarse meshes of k-points, the list's energies can be several meV off.", "Spins are parallel out to 6.06 Å, and opposed in all of the Cr–Cr pairs at 6.24 Å and in none at 6.48 Å. The spins form alternating (001) layers, 6.1 Å apart.", "This is the lowest state found from 20 collinear starts. The list's distances and energies, per Cr, are from rougher runs with fewer k-points, on the structure relaxed from parallel spins. With the full k-points, and relaxed only where that promised a gain, this state lies 0.6 meV per Cr below parallel spins. Relaxing this order promised next to no gain, so its structure is the one to which the parallel start relaxed. The list leaves out further states, from +4.8 up."]}}